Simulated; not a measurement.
{"formula": "Ti2VIr3", "space_group": "Pmmm", "property": "Mössbauer parameters", "of": {"nucleus": "193Ir"}, "method": {"name": "r²SCAN", "program": "dft", "known_error": "These runs use the DFT code's usual PAW data, as the ground state did."}, "notes": ["The hyperfine field rests on the calculated magnetic order, leaves out its orbital and dipolar parts, which can be as large, and isn't given as a value. It has hardly been tested at this nucleus, and may be several times off.", "Spin–orbit coupling is left out, which can move the gradients at and beside Ir. In our tests it moved some heavy elements' by next to nothing, and Bi's in Bi₂Se₃ by over half.", "The gradients are those of the magnetic state, whose order, uneven filling of the orbitals or slight distortion can give a site a gradient or an asymmetry that the structure's symmetry forbids.", "The remaining notes are on the crystal's structure and ground state.", "r²SCAN can give a metal moments that are too large, or that the real one lacks, and can choose the wrong order."], "caution": "The crystal's structure or ground state is in some doubt; see the notes after the results.", "values": {"sites": {"Ir1": {"isomer_shift_mm_per_s": 1.54, "quadrupole_splitting_mm_per_s": 0.98, "Vzz_1e21_V_per_m2": 6.35, "asymmetry": 0.04, "Vzz_axis": "along c", "contact_hyperfine_field_T": null}, "Ir2": {"isomer_shift_mm_per_s": 1.22, "quadrupole_splitting_mm_per_s": 2.58, "Vzz_1e21_V_per_m2": 16.6, "asymmetry": 0.21, "Vzz_axis": "along c", "contact_hyperfine_field_T": null}, "Ir3": {"isomer_shift_mm_per_s": 1.03, "quadrupole_splitting_mm_per_s": -0.47, "Vzz_1e21_V_per_m2": -3.0, "asymmetry": 0.33, "Vzz_axis": "along a (towards a neighbouring Ir)", "contact_hyperfine_field_T": null}, "Ir4": {"isomer_shift_mm_per_s": 1.41, "quadrupole_splitting_mm_per_s": 0.59, "Vzz_1e21_V_per_m2": 3.76, "asymmetry": 0.37, "Vzz_axis": "along c", "contact_hyperfine_field_T": null}}, "mean_isomer_shift_mm_per_s": 1.28}, "structure": {"cell": {"a": 2.875, "b": 5.772, "c": 10.493}, "sites": [["Ti", "4u", 0, 0.243, 0.3314], ["V", "2m", 0, 0.2735, 0], ["Ir", "1d", 0.5, 0, 0.5], ["Ir", "1h", 0.5, 0.5, 0.5], ["Ir", "2s", 0.5, 0, 0.1475], ["Ir", "2t", 0.5, 0.5, 0.1712]], "relaxed_in": "r²SCAN", "starting_structure": "a calculated one from the Alexandria database"}, "ground_state": {"method": "r²SCAN", "program": "dft", "energy_above_hull_meV_per_atom": 70, "magnetic_order": "ferromagnetic", "kind_of_order_is_decided_in_this_method": false}, "notes_on_the_results": {"notes": ["The parameters are for atoms at rest. Velocities are for the γ ray of 73 keV. The splitting has the sign of eQVzz, for the ground level's tabulated quadrupole moment Q of +751 mb (Stone, IAEA, INDC(NDS)-0833, 2021). A site's number counts its element's sites in the structure's order.", "At Ir1 the calculation gives a contact hyperfine field of +8.4 T, counted as positive along the crystal's net spin moment.", "At Ir2 the calculation gives a contact hyperfine field of +13.2 T, counted as positive along the crystal's net spin moment.", "At Ir3 the calculation gives a contact hyperfine field of −13.4 T, counted as positive along the crystal's net spin moment.", "At Ir4 the calculation gives a contact hyperfine field of −22.4 T, counted as positive along the crystal's net spin moment.", "By Löwdin's projections in the DFT code, Ir1's d orbitals hold 7.99 electrons, and dxy + dx²−y² − (dxz + dyz)/2 − dz² is −0.09, with z along the axis of Vzz; Ir2's d orbitals hold 7.99 electrons, and dxy + dx²−y² − (dxz + dyz)/2 − dz² is −0.05, with z along the axis of Vzz; Ir4's d orbitals hold 7.98 electrons, and dxy + dx²−y² − (dxz + dyz)/2 − dz² is −0.07, with z along the axis of Vzz. These counts move charge from anions to cations, so they compare only between sites with like neighbours, and to about 0.03 electron. A positive imbalance makes Vzz more positive, but uneven p orbitals, which aren't counted, often outweigh it.", "The isomer shift is against Ir metal, from the density at the nucleus by a straight line that is fitted to the measured shifts of 7 sites. So few sites make the known error itself unsure, and five of them are complex ions, which we calculated in salts of our own choice.", "The remaining notes are on the crystal's structure and ground state.", "The crystal's relaxation began in space group P4/mmm with 6 atoms in the primitive cell, and didn't keep that symmetry.", "The magnetic order is undecided, since an order that lay near or below parallel spins in rougher runs has no final run on this structure."]}, "run_times": {"this_property": ["r²SCAN single point with electric field gradients (24 atoms, 512 k-points, spin-polarised): 3.9 min on 16 vCPUs (Intel Xeon).", "r²SCAN single point with electric field gradients on a coarser k-mesh as a check (24 atoms, 288 k-points, spin-polarised): 3.1 min on 16 vCPUs (Intel Xeon).", "r²SCAN single point (24 atoms, 288 k-points, spin-polarised): 2.3 min on 16 vCPUs (AMD EPYC).", "Together these used 2.5 vCPU-hours."]}}